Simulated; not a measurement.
{"formula": "SiTe", "space_group": "Cm", "property": "piezoelectric response", "method": {"name": "r²SCAN+rVV10, from the Berry phases and stresses of strained cells, the Born charges and the vibrations at Γ, at 0 K, with the response to a field in r²SCAN", "program": "dft", "known_error": "In our tests of r²SCAN on three crystals like wurtzite, d₃₃ was 2 to 20% from the measured one, and a soft crystal's coefficients, or those whose electrons' and atoms' parts largely cancel, can be much further off."}, "notes": ["The coefficients are the independent ones of one domain, in Voigt's notation, with x along a and y in the plane of a and b. e is for a held strain, and d for a free crystal. Both change sign in the inverted crystal.", "The values leave out spin–orbit coupling.", "The remaining notes are on the crystal's structure and ground state.", "Without spin–orbit coupling, a narrow gap in r²SCAN+rVV10 of a compound of Sb, Te, Hg or Tl can be too wide as well as too narrow."], "caution": "The crystal's structure or ground state is in some doubt; see the notes after the results.", "structure": {"cell": {"a": 4.872, "b": 13.994, "c": 4.088, "beta": 118.09}, "sites": [["Si", "2a", 0, 0, 0], ["Si", "2a", 0.2804, 0, 0.6528], ["Te", "4b", 0.1362, 0.3577, 0.7643]], "relaxed_in": "r²SCAN+rVV10", "starting_structure": "a calculated one from the Alexandria database"}, "values": {"largest_longitudinal_e_C_per_m2": null, "largest_longitudinal_d_pC_per_N": null, "largest_shear_d_pC_per_N": null, "size_of_hydrostatic_d_pC_per_N": null, "largest_longitudinal_g_mV_m_per_N": null, "largest_thickness_coupling_k2_percent": null, "largest_shear_thickness_coupling_k2_percent": null, "largest_clamped_film_e31f_C_per_m2": null, "largest_harvesting_figure_GPa": null, "e_C_per_m2": null, "d_pC_per_N": null}, "ground_state": {"method": "r²SCAN+rVV10", "program": "dft", "energy_above_hull_meV_per_atom": 113, "magnetic_order": "none"}, "notes_on_the_results": {"notes": ["No reliable coefficients were found. With the atoms free, the lowest eigenvalue of the elastic constants, which counts a shear's constant twice, is −2.1 GPa. That rests on the vibration at 43 cm⁻¹, a small error in which would change it greatly, so the calculation can't tell whether the crystal is mechanically stable. The lowest eigenvalue belongs to the strain ε₄, with x along a and y in the plane of a and b. What the strained cells gave in r²SCAN+rVV10 follows. Those numbers are for a cell that is held in this shape, and don't count as results. Elastic constants, with the atoms free and no field: C₁₁ = 36.3, C₁₂ = 17.4, C₁₃ = 27.5, C₂₂ = 24.1, C₂₃ = 2.3, C₃₃ = 60.7, C₄₄ = −1.0, C₅₅ = 19.7, C₆₆ = 17.3, C₁₅ = −2.8, C₂₅ = 4.1, C₃₅ = −21.7 and C₄₆ = 0.0 GPa. Piezoelectric stress coefficients, with x along a and y in the plane of a and b: e₁₁ = 0.33, e₁₂ = 0.01, e₁₃ = 0.09, e₁₅ = −0.20, e₂₄ = −0.03, e₂₆ = −0.04, e₃₁ = −0.36, e₃₂ = −0.14, e₃₃ = −0.40 and e₃₅ = −0.03 C/m².", "The remaining notes are on the crystal's structure and ground state.", "Another structure of this formula, one from Alexandria in space group Cmc2_1, lies 55 meV per atom below the crystal."]}, "run_times": {"this_property": ["r²SCAN+rVV10 finite-difference Γ-point phonons with their ground state (4 atoms, 189 k-points): 62 s on 16 vCPUs (Intel Xeon).", "r²SCAN DFPT permittivity and Born charges with their ground state (4 atoms, 189 k-points, 750-point k-mesh for the density and further k-points of its own for the field's response): 90 s on 16 vCPUs (Intel Xeon).", "r²SCAN+rVV10 single point with Berry-phase polarisation, 9 runs (4 atoms, 11×11×11 k-mesh): 8 to 54 s each on 16 vCPUs, summing to 3.8 min.", "Together these used 1.7 vCPU-hours."]}}